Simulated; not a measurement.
{"step": "H2O* → OH* + H*", "covered_by": "O*, 15 in the cell, or 12.1 a nm²", "face": "tetragonal MoSi₂(112)", "about": "Part of a network of reactions for the thermal atomic layer deposition of MoSi2 on itself. The slab was cut from the crystal at rev-vdW-DF2's lattice (a = 3.215, c = 7.867 Å), and is 8.3 Å thick, with its lowest 57% of atoms held and Si outermost. In rev-vdW-DF2 it had the lowest surface energy of 19 endings of 9 low-index faces that aren't polar, each in its smallest cell, at chemical potentials midway between those of the film's equilibria with its two neighbouring solids. In rev-vdW-DF2's tests of this slab with Cl, CO and an adatom, a finer k-mesh than the energies' moved an energy of adsorption by up to 0.02 eV (1.8%), a wider cell (where the site was the same) by 0.03 eV (2.3%), and more held layers by 0.09 eV (7.4%), where the percentages are of those energies' mean size. Its outer atoms shift off their symmetric places, in patterns that lie within 0.02 eV a cell of one another. The film is taken to be this form of the crystal, though it may grow in another, or be amorphous.", "method": "Plane-wave PAW DFT in our DFT code. rev-vdW-DF2 made the structures and vibrations, from starts that learned potentials proposed, and r²SCAN+rVV10, optB88-vdW and RPBE are single points on those structures. optB88-vdW is close kin to rev-vdW-DF2, so their agreement shows little. RPBE has no dispersion, so it binds large fragments too weakly, to the slab and to each other. A star marks what is adsorbed. Energies are electronic, with no zero-point energy unless they say so. PET-MAD ran with D3 dispersion. The slab is Mo24Si60, with its lowest 48 atoms held, in a cell of 1.24 nm² by 25 Å, with a dipole correction. Its k-mesh is 2×2 shifted for structures and 3×3 for energies, which are extrapolated from a Gaussian smearing of 0.2 eV. Each energy had a search for lower electronic states. rev-vdW-DF2's also tested for a magnet, and the other methods have spin only where it found one. In a bond or a structure the slab's atoms are marked (s) and the layer's (l), and z is from the slab's highest atom under the layer alone. Atoms count as bonded within 1.22 times the sum of their covalent radii plus 0.1 Å, and hollows of different stacking aren't told apart. Wavenumbers are with the slab held still, so by the reduced mass the stretch of a bond to one of its atoms is too low, by up to about half where that atom is much the lighter. The layer is held still too, so the stretch of a heavy atom's bond to one of its light atoms can be several times too low. The layer's copies are spectators, and whatever the equation names is added to them. Every structure has that same count, which stay whole on the slab but are arranged anew, and its energy is taken against the layer alone, as its own search arranged it, which needn't be the lowest way. What is added can squeeze the spectators into the rest of a small cell, which can cost more than on a wide face at this coverage. Only a metal atom that is added, bare or in a complex, may bond to spectators, and not if one of its ligands is their like. Any other bond to one counts as another species, and so as another step. Whether such a layer would form, or last at a process's temperature, isn't tested here. Each reactant and product is at its lowest found, in a cell of its own with the whole layer.", "the_layer_alone_in_rev-vdW-DF2": {"copies_by_their_bonds": {"O to 2 Si": 9, "O to 1 Mo and 2 Si": 6}, "it_rebuilds_the_face": "It moves atoms of the slab by up to about 1.5 Å."}, "search": "The learned potential PET-MAD began 18 scans and 40 guesses with the bonds half made, tried tops in 64 further arrangements of the spectators, and refined the lowest. DFT tried 1 of its lowest paths, and a lower one may exist. Moves between sites, of the spectators too, are taken to be faster than the step.", "known_errors": ["Against 15 barriers of small molecules on Ru, Rh, Ir and NiAl, derived from measurements (three are those of functionals that match molecular beams, one of them RPBE), the mean absolute error was 0.41 eV (46% of the mean size) in rev-vdW-DF2, 0.50 (55%) in r²SCAN+rVV10, 0.35 (39%) in optB88-vdW and 0.16 (18%) in RPBE. On average rev-vdW-DF2 put the 7 from the gas 0.56 eV (77%) too low, the 5 splittings on the surface 0.29 eV (31%) too low and the 3 recombinations 0.28 eV (22%) too high. In rev-vdW-DF2, 29 differences between them of over 0.2 eV (0.87 on average) were 58% off, and 86% had the right sign. So rev-vdW-DF2 missed our pass mark (0.2 eV and 25%, with differences under 50% off and 85% right in sign). RPBE met it. Trends between faces are barely tested. No measured case had a halogen, a precursor or a large ligand, or was on Mo or a silicide.", "That check is of clean faces. Among spectators only two values were checked, water's binding among O on Ru and CO's barrier to burning among O on Rh (with 0.44 of a layer, against the measured 0.5), and the mean absolute error was 0.18 eV (20% of the mean size) in rev-vdW-DF2, 0.33 (37%) in r²SCAN+rVV10, 0.18 (21%) in optB88-vdW and 0.27 (30%) in RPBE. These are too few for a pass.", "A lower arrangement may exist. A fragment that is no step's reactant has seldom had such a start.", "Of 161 random states and tops on covered faces, a search twice as long from another seed found one lower by over 0.1 eV for 29 (18%), by 1.12 eV at most, and only a higher one for 25. It found one for 1 of the 2 that had none.", "In 14 random cases with no spin in the narrower cells, VASP's r²SCAN+rVV10 gave the saddles' heights over their two ends within 0.008 eV of this program's on average (1.0% of their mean size), and 0.04 eV at worst."], "outcome": "The top is a saddle that was converged on DFT's forces, with a negative curvature along its mode. DFT relaxations from its two sides gave the structures before and after it. Those could stop at 0.05 eV/Å, so either may be a shelf and no true minimum.", "top_above_the_reactants_eV": {"covered": {"rev-vdW-DF2": 0.73, "r²SCAN+rVV10": 0.61, "optB88-vdW": 0.74, "RPBE": 0.84, "range": "0.23 eV, 32% of their mean size (0.13 eV without RPBE)"}, "clean": {"rev-vdW-DF2": 0.4, "r²SCAN+rVV10": 0.43, "optB88-vdW": 0.4, "RPBE": 0.49}}, "top_above_the_free_molecule_eV": {"covered": {"rev-vdW-DF2": -0.56, "r²SCAN+rVV10": -0.79, "optB88-vdW": -0.58, "RPBE": 0.04, "range": "0.83 eV, 169% of their mean size (0.23 eV without RPBE)", "signs": "differ, but only by RPBE's"}, "clean": {"rev-vdW-DF2": -0.04, "r²SCAN+rVV10": -0.13, "optB88-vdW": -0.02, "RPBE": 0.36}}, "top_above_the_products_eV": {"covered": {"rev-vdW-DF2": 1.55, "r²SCAN+rVV10": 1.83, "optB88-vdW": 1.54, "RPBE": 1.7, "range": "0.29 eV, 18% of their mean size (0.29 eV without RPBE)"}, "clean": {"rev-vdW-DF2": 1.82, "r²SCAN+rVV10": 1.97, "optB88-vdW": 1.92, "RPBE": 1.92}}, "reaction_energy_eV": {"covered": {"rev-vdW-DF2": -0.82, "r²SCAN+rVV10": -1.21, "optB88-vdW": -0.8, "RPBE": -0.86, "range": "0.41 eV, 44% of their mean size (0.41 eV without RPBE)", "signs": "agree"}, "clean": {"rev-vdW-DF2": -1.42, "r²SCAN+rVV10": -1.54, "optB88-vdW": -1.52, "RPBE": -1.43}}, "rise_of_the_top_from_the_clean_face_eV": {"rev-vdW-DF2": -0.52, "r²SCAN+rVV10": -0.67, "optB88-vdW": -0.56, "RPBE": -0.31, "range": "0.36 eV, 70% of their mean size (0.15 eV without RPBE)", "signs": "agree"}, "rates": {"about": "By transition-state theory, at kT/h over the highest in free energy of the top and the two sides, with no tunnelling, diffusion or count of equivalent paths. Where two fragments meet, a constant is per site, and is to be multiplied by both coverages. The adsorbate's atoms vibrate harmonically on a rigid slab, with imaginary modes and those under 50 cm⁻¹ raised to that, which understates the entropy of what is loosely bound. They leave out the layer's own vibrations and the entropy of its arrangements.", "°C": [200, 300, 400], "forward": {"rev-vdW-DF2_zero_point_change_to_the_top_eV": -0.16, "rev-vdW-DF2_prefactor_over_the_top_at_300_°C_per_s": "3.3e+12", "log10_rate_constant_per_s": {"rev-vdW-DF2": [6.4, 7.5, 8.3], "r²SCAN+rVV10": [7.7, 8.5, 9.2], "optB88-vdW": [6.3, 7.4, 8.2], "RPBE": [5.2, 6.5, 7.4], "range": [2.5, 2.0, 1.8], "range_without_RPBE": [1.4, 1.1, 1.0]}}, "backward": {"rev-vdW-DF2_zero_point_change_to_the_top_eV": -0.05, "rev-vdW-DF2_prefactor_over_the_top_at_300_°C_per_s": "2.9e+12", "log10_rate_constant_per_s": {"rev-vdW-DF2": [-3.5, -0.7, 1.2], "r²SCAN+rVV10": [-6.5, -3.1, -0.8], "optB88-vdW": [-3.4, -0.7, 1.3], "RPBE": [-5.1, -2.0, 0.1], "range": [3.1, 2.4, 2.1], "range_without_RPBE": [3.1, 2.4, 2.1]}}, "from_the_gas": {"about": "Of an ideal gas that is trapped at every collision, and then either leaves or takes this step, on 15 sites a nm². It assumes a free way to where the path begins, which may be a ready hole in the layer, so the real chance may be orders of magnitude lower.", "collisions_per_site_and_s_at_10_Pa": [19000.0, 17000.0, 16000.0], "log10_chance_per_collision_if_the_way_in_is_free": {"rev-vdW-DF2": [0.0, 0.0, 0.0], "r²SCAN+rVV10": [0.0, 0.0, 0.0], "optB88-vdW": [0.0, 0.0, 0.0], "RPBE": [-3.5, -3.5, -3.5], "range": [3.5, 3.5, 3.5], "range_without_RPBE": [0.0, 0.0, 0.0]}}}, "in_rev-vdW-DF2": {"apart": {"H2O*": "O to 1 Si", "H*": "H to 1 Mo and 1 Si", "OH*": "O to 1 Si"}, "along_the_path": {"before": {"eV_against_the_top_on_the_structures_mesh": -0.72, "parting_O1–H2_Å": 0.98, "bonded": "O to 1 Si"}, "top": {"eV_against_the_top_on_the_structures_mesh": 0.0, "parting_O1–H2_Å": 1.41, "bonded": "O to 1 Si; H to 1 Si"}, "after": {"eV_against_the_top_on_the_structures_mesh": -0.88, "parting_O1–H2_Å": 3.83, "bonded": "O to 1 Si; H to 1 Mo and 1 Si"}}, "at_the_top": {"bonds_to_the_slab_Å": {"O1–Si(s)": [1.73], "H2–Si(s)": [1.86]}, "own_bonds_Å": {"O1–H3": 1.0}, "bader_charge_e": -0.6, "bader_charges_e": {"O1": -1.31, "H2": 0.1, "H3": 0.61}, "work_function_eV": {"the_layer_alone": 5.82, "with_it": 5.88}, "wavenumbers_cm-1": "1110i 264 321 590 738 836 1075 1245 3157", "to_the_nearest_spectators_Å": ["H3–O(l) 1.71", "O1–O(l) 2.47", "H2–O(l) 2.65"], "structure_Å": "O1 0.00 0.00 0.95; H2 -1.06 0.43 0.12; H3 -0.21 -0.97 1.11; Si(s) 1.33 0.22 -0.15; Si(s) -2.68 -0.01 -0.67; O(l) -0.34 -2.62 0.73; O(l) 0.75 1.79 -0.58; O(l) -2.69 -1.64 -0.16"}}, "doubts": ["The barrier to getting through the layer from the gas has no estimate here, and may be what limits this step."], "notes_on_the_results": {"doubts": ["H2O*, with the layer, moves an atom of the slab by about 1.44 Å, so it doesn't simply lie on the face as that was cut.", "H*, with the layer, moves an atom of the slab by about 1.48 Å, so it doesn't simply lie on the face as that was cut.", "OH*, with the layer, moves an atom of the slab by about 1.86 Å, so it doesn't simply lie on the face as that was cut.", "The top, with the layer, moves an atom of the slab by about 1.46 Å, so it doesn't simply lie on the face as that was cut."]}, "run_times": ["a search for a fragment's layers with the learned potential PET-MAD (105 atoms): 2,355 s on 16 vCPUs (AMD EPYC).", "anneals by molecular dynamics, and relaxations with a learned potential, and not DFT (99 atoms): 109 s on one shared H100.", "relaxations with a learned potential, and not DFT (99 atoms): 1 s on one shared H100.", "rev-vdW-DF2 relaxation of a slab in our DFT code, 5 runs (99 atoms): 56 to 214 s each on 16 vCPUs (AMD EPYC, Intel Xeon).", "rev-vdW-DF2 single point on a slab in our DFT code, with a search for lower electronic states, 3 runs (99 to 102 atoms): 24 to 547 s each on 16 vCPUs (AMD EPYC, Intel Xeon).", "a search for a fragment's poses with the learned potential PET-MAD (87 atoms): 228 s on 16 vCPUs (AMD EPYC).", "a search for a step's saddles with the learned potential PET-MAD, 2 runs (87 to 102 atoms): 532 to 1,508 s each on 16 vCPUs (AMD EPYC, Intel Xeon).", "a search for a fragment's poses among spectators with the learned potential PET-MAD (102 atoms): 862 s on 16 vCPUs (Intel Xeon).", "rev-vdW-DF2 search for a saddle and its ends in our DFT code, with the learned potential PET-MAD choosing the steps (102 atoms): 1,013 s on 16 vCPUs (Intel Xeon).", "r²SCAN+rVV10 single point on a slab in our DFT code, with a search for lower electronic states, 2 runs (99 to 102 atoms): 110 to 122 s each on 16 vCPUs (AMD EPYC).", "optB88-vdW single point on a slab in our DFT code, with a search for lower electronic states, 2 runs (99 to 102 atoms): 39 to 47 s each on 16 vCPUs (AMD EPYC).", "RPBE single point on a slab in our DFT code, with a search for lower electronic states, 2 runs (99 to 102 atoms): 28 to 66 s each on 16 vCPUs (AMD EPYC, Intel Xeon).", "rev-vdW-DF2 force constants of an adsorbate by finite differences in our DFT code (102 atoms): 1,403 s on 16 vCPUs (Intel Xeon)."]}